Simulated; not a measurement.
{"material": "amorphous SiO₂/largely crystalline HfO₂ with an oxide layer of 75% B and 25% Ga", "family": "dipole layers between amorphous silica and largely crystalline hafnia", "design": {"dopant": "B", "codopant": "Ga", "share": 25}, "added_cations_1e14_per_cm2": {"B": 5.44, "Ga": 1.81}, "method": "Learned potentials made this structure. NEP89 quenched the two films, and PET-MAD relaxed them, and then, with every mass set to 25 u, melted the middle of the stack at 5000 K, held it at 3200 K for 4.5 ps, cooled it to 1400 K in 9 ps and then to 100 K, and relaxed it. r²SCAN at 500 eV (PAW, Γ point, dipole correction) then relaxed it for up to 12 steps, towards 0.12 eV/Å. Atoms tagged 0 stayed where the potentials put them, and those tagged 2 moved as one body. The undoped stacks' and crystalline oxides' values were calculated beforehand in the DFT code, with the same PAW files. A threshold shift is the vacuum step of a blank, which is the same stack with a layer of HfO₂, less this stack's.", "check_against_measurements": "This method missed its check: for six elements, differences between mean shifts were 0.32 V off, where 0.25 was allowed and predicting no change gives 0.44. That supports a large change's direction, and not its size. The other quantities are unchecked. No measured shift was compared for B. No measured shift was compared for Ga.", "limits": "There is no silicon channel, gate metal or fixed charge, and the layer was put at the interface by hand. The potentials have no explicit long-range electrostatics. PET-MAD's energies favour large dipoles more than r²SCAN's do, so it probably exaggerates differences between layers. The slab's free faces can set its gap. The melt's height is fixed by an assumed volume for each oxide, which the added thickness mostly repeats.", "note": "This is one small glass. Its step scatters from glass to glass by 0.6 to 1.2 V, depending on the layer, so only the mean of many is a prediction. A state's shares are as the DFT code divides it among the atoms, and another division would give other shares.", "zero_of_the_shifts": "The blank only adds HfO₂ to HfO₂, which should shift nothing, yet its vacuum step lies 0.26 ± 0.05 V from that of the stack with no layer, for an unknown cause. So the zero of these shifts is unsure by about that much, and those from the blank were mostly more negative than the measured ones.", "threshold_shift_of_all_cells_V": {"mean": 0.026, "standard_error": 0.08, "cells": 128, "mean_from_the_stack_with_no_layer": 0.29}, "r2SCAN": {"vacuum_step_hafnia_less_silica_eV": -1.478, "slab_gap_eV": 4.05, "highest_filled_state_shares": {"O": 0.94, "Si": 0.0, "Hf": 0.05, "B": 0.0, "Ga": 0.0}, "lowest_empty_state_shares": {"O": 0.42, "Si": 0.0, "Hf": 0.55, "B": 0.0, "Ga": 0.03}, "threshold_shift_V": -0.525, "largest_force_left_eV_per_angstrom": 0.068, "dopants": {"B": {"effective_coordination_number": 3.2, "oxygen_bond_angstrom": 1.4, "share_of_its_oxygens_on_Si": 0.21, "share_of_its_oxygens_on_Hf": 0.74}, "Ga": {"effective_coordination_number": 3.82, "oxygen_bond_angstrom": 1.856, "share_of_its_oxygens_on_Si": 0.5, "share_of_its_oxygens_on_Hf": 0.33}}, "Si_O_Si_bridges": 43, "oxygens_on_one_Si": 10, "O_O_bonds": 0}, "structure_from_the_learned_potentials": {"cell_angstrom": [10.5, 10.5, 29.0], "elements": "O O Si O Si Si Si O O O O Si O O O O O O O Si O Si O Si O Si Si O O Si O Si O O O O O Si O O Si O Si Si O O Si O O O O Si Si O O O Si O Si O O O O O O O O Si O Si Si O Hf O O Hf O Hf O O Hf O Hf O O O O O Hf Hf O O Hf O O O O Hf O O Hf O O O O O O O Hf Hf O O O O Hf O Hf O Hf Hf O O Hf Hf Hf O O Hf O O Hf O Hf O O O O Hf O Hf O O O O O O B B O O Ga O O O O B O O B O B O B Ga", "tags": "01110001101101101001010101101101101111000100010111111011000110001001110122111111122221211221121121211211112212212122222112221121222221112211212111111111111111111111", "positions_angstrom": [[1.367, 3.552, 9.098], [1.252, 4.44, 11.474], [6.816, 4.964, 9.646], [2.78, 8.541, 13.169], [2.68, 0.043, 7.303], [1.785, 3.06, 7.602], [7.221, 2.867, 5.987], [6.654, 8.731, 18.847], [8.746, 8.54, 10.758], [1.906, 1.447, 7.535], [7.024, 0.035, 11.624], [4.17, 8.582, 12.37], [5.672, 4.278, 8.69], [0.68, 8.612, 14.677], [4.909, 7.199, 12.695], [3.459, 10.0, 8.649], [1.134, 3.125, 15.303], [0.466, 3.497, 6.677], [2.461, 7.602, 8.628], [0.088, 3.651, 16.482], [6.526, 1.433, 5.586], [1.261, 8.071, 13.243], [8.234, 2.994, 7.339], [8.032, 9.996, 10.489], [9.153, 5.465, 6.609], [5.553, 5.798, 12.294], [10.203, 1.333, 11.628], [6.089, 9.77, 6.82], [9.316, 0.494, 10.559], [6.055, 0.583, 12.832], [8.081, 5.749, 8.927], [10.365, 8.416, 10.667], [1.168, 1.685, 11.022], [5.876, 3.805, 6.2], [2.857, 2.625, 13.3], [0.285, 6.835, 10.591], [6.061, 5.923, 10.747], [1.752, 3.152, 10.61], [10.291, 7.312, 7.922], [7.688, 7.738, 7.397], [4.943, 3.433, 7.51], [10.206, 0.766, 13.136], [8.811, 6.591, 7.73], [9.366, 3.856, 6.457], [3.839, 0.305, 6.155], [3.837, 8.572, 10.783], [5.399, 0.698, 6.552], [3.355, 3.007, 10.788], [9.292, 5.29, 12.046], [7.742, 3.497, 13.266], [2.943, 2.999, 18.928], [0.329, 5.716, 11.778], [8.481, 3.895, 11.876], [5.242, 8.067, 8.61], [7.489, 3.841, 10.606], [9.145, 2.991, 16.172], [3.756, 8.474, 9.181], [8.5, 3.417, 5.067], [6.584, 8.789, 7.987], [4.584, 4.507, 12.498], [4.971, 9.859, 12.944], [1.533, 9.385, 7.006], [3.312, 3.668, 7.3], [7.314, 9.8, 9.036], [0.175, 0.31, 16.3], [0.505, 9.265, 9.399], [5.182, 1.82, 7.742], [2.462, 2.323, 14.833], [9.566, 2.783, 11.674], [4.059, 2.993, 12.251], [1.046, 8.33, 8.185], [0.511, 8.913, 12.068], [8.348, 9.65, 22.398], [4.85, 0.585, 23.926], [4.951, 4.244, 20.362], [2.775, 8.278, 19.479], [4.282, 9.794, 20.079], [7.368, 1.933, 15.917], [8.3, 4.421, 20.343], [4.37, 6.931, 19.874], [9.959, 8.252, 19.531], [10.095, 5.518, 22.117], [1.343, 4.399, 22.402], [3.098, 0.262, 22.114], [3.096, 5.509, 22.108], [9.364, 5.182, 18.424], [10.098, 0.267, 22.106], [0.718, 3.238, 17.923], [6.389, 5.338, 16.84], [6.598, 6.985, 23.499], [1.346, 0.584, 23.927], [9.971, 7.368, 17.609], [6.392, 7.19, 19.959], [1.343, 3.026, 23.877], [1.505, 4.393, 20.053], [4.254, 8.754, 17.403], [4.842, 3.027, 23.881], [9.748, 0.989, 20.072], [3.095, 2.983, 21.92], [3.115, 7.441, 15.758], [4.478, 2.575, 17.525], [8.345, 5.838, 23.933], [1.612, 9.997, 20.262], [8.353, 0.374, 16.73], [2.446, 6.483, 18.175], [1.124, 7.443, 20.092], [10.096, 8.24, 21.92], [6.596, 8.239, 21.916], [5.387, 10.142, 18.318], [10.097, 6.988, 23.505], [4.847, 5.836, 23.922], [6.557, 3.948, 15.213], [10.098, 2.991, 21.919], [8.554, 6.808, 20.009], [3.098, 6.982, 23.495], [3.097, 8.235, 21.912], [10.098, 1.734, 23.5], [6.598, 0.266, 22.109], [6.598, 1.732, 23.504], [3.02, 1.144, 20.056], [6.653, 5.546, 18.854], [8.348, 0.584, 23.926], [1.347, 9.649, 22.398], [3.097, 1.732, 23.505], [1.382, 7.101, 16.662], [1.095, 1.966, 19.88], [8.346, 8.279, 23.872], [3.388, 5.075, 19.336], [4.846, 8.277, 23.87], [8.349, 3.026, 23.874], [4.846, 4.394, 22.402], [6.598, 5.514, 22.11], [8.347, 4.401, 22.404], [6.823, 0.985, 14.196], [3.212, 0.713, 17.984], [8.116, 1.862, 19.703], [1.349, 8.278, 23.871], [4.848, 9.648, 22.398], [5.141, 1.647, 19.408], [6.681, 3.271, 19.684], [1.349, 5.837, 23.928], [6.566, 3.197, 17.612], [6.592, 2.987, 21.923], [8.741, 9.695, 20.394], [4.415, 4.615, 17.644], [5.728, 0.966, 16.834], [8.698, 5.472, 19.539], [4.262, 7.685, 16.467], [2.21, 0.654, 15.031], [3.712, 2.651, 15.744], [1.987, 10.467, 16.868], [5.378, 6.943, 16.336], [1.663, 8.869, 17.69], [6.691, 5.585, 13.44], [9.98, 10.306, 18.422], [9.389, 6.034, 17.262], [8.197, 6.035, 16.547], [0.107, 5.354, 16.4], [1.413, 3.231, 19.181], [0.965, 6.488, 13.083], [6.98, 4.36, 13.987], [5.24, 1.904, 12.311], [9.587, 0.146, 17.152], [0.48, 10.471, 14.49]]}, "structure_after_r2SCAN": {"cell_angstrom": [10.5, 10.5, 29.0], "elements": "O O Si O Si Si Si O O O O Si O O O O O O O Si O Si O Si O Si Si O O Si O Si O O O O O Si O O Si O Si Si O O Si O O O O Si Si O O O Si O Si O O O O O O O O Si O Si Si O Hf O O Hf O Hf O O Hf O Hf O O O O O Hf Hf O O Hf O O O O Hf O O Hf O O O O O O O Hf Hf O O O O Hf O Hf O Hf Hf O O Hf Hf Hf O O Hf O O Hf O Hf O O O O Hf O Hf O O O O O O B B O O Ga O O O O B O O B O B O B Ga", "tags": "01110001101101101001010101101101101111000100010111111011000110001001110122111111122221211221121121211211112212212122222112221121222221112211212111111111111111111111", "positions_angstrom": [[1.367, 3.552, 9.098], [1.315, 4.442, 11.47], [6.792, 5.001, 9.641], [2.778, 8.579, 13.155], [2.68, 0.043, 7.303], [1.785, 3.06, 7.602], [7.221, 2.867, 5.987], [6.514, 8.669, 18.72], [8.758, 8.534, 10.751], [1.906, 1.447, 7.535], [7.05, 0.023, 11.602], [4.168, 8.557, 12.361], [5.672, 4.278, 8.69], [0.622, 8.611, 14.621], [4.868, 7.156, 12.706], [3.459, 10.0, 8.649], [1.006, 3.114, 15.109], [0.466, 3.497, 6.677], [2.461, 7.602, 8.628], [-0.016, 3.621, 16.322], [6.526, 1.433, 5.586], [1.275, 8.079, 13.219], [8.234, 2.994, 7.339], [8.047, 9.988, 10.467], [9.153, 5.465, 6.609], [5.523, 5.779, 12.236], [10.179, 1.36, 11.521], [6.089, 9.77, 6.82], [9.317, 0.494, 10.461], [6.044, 0.561, 12.767], [8.081, 5.749, 8.927], [10.374, 8.407, 10.659], [1.181, 1.67, 10.994], [5.876, 3.805, 6.2], [2.821, 2.594, 13.175], [0.327, 6.838, 10.58], [5.994, 5.985, 10.684], [1.769, 3.14, 10.596], [10.291, 7.312, 7.922], [7.688, 7.738, 7.397], [4.943, 3.433, 7.51], [10.093, 0.818, 13.034], [8.811, 6.591, 7.73], [9.366, 3.856, 6.457], [3.839, 0.305, 6.155], [3.832, 8.543, 10.778], [5.399, 0.698, 6.552], [3.377, 2.976, 10.696], [9.347, 5.297, 12.03], [7.864, 3.474, 13.263], [2.826, 2.947, 18.795], [0.383, 5.713, 11.762], [8.516, 3.92, 11.844], [5.242, 8.067, 8.61], [7.424, 3.914, 10.659], [9.045, 2.936, 16.066], [3.756, 8.474, 9.181], [8.5, 3.417, 5.067], [6.584, 8.789, 7.987], [4.573, 4.475, 12.426], [4.989, 9.825, 12.904], [1.533, 9.385, 7.006], [3.312, 3.668, 7.3], [7.314, 9.8, 9.036], [0.03, 0.284, 16.157], [0.505, 9.265, 9.399], [5.182, 1.82, 7.742], [2.344, 2.302, 14.686], [9.57, 2.824, 11.457], [4.056, 2.962, 12.169], [1.046, 8.33, 8.185], [0.511, 8.925, 12.056], [8.211, 9.586, 22.237], [4.713, 0.522, 23.764], [4.821, 4.2, 20.207], [2.66, 8.232, 19.318], [4.15, 9.75, 19.936], [7.264, 1.904, 15.843], [8.166, 4.376, 20.185], [4.24, 6.869, 19.734], [9.84, 8.2, 19.379], [9.959, 5.454, 21.956], [1.207, 4.335, 22.241], [2.961, 0.198, 21.953], [2.96, 5.446, 21.946], [9.217, 5.126, 18.255], [9.961, 0.203, 21.945], [0.652, 3.214, 17.739], [6.247, 5.296, 16.686], [6.461, 6.922, 23.338], [1.209, 0.52, 23.766], [9.826, 7.311, 17.457], [6.261, 7.12, 19.815], [1.207, 2.962, 23.715], [1.369, 4.334, 19.9], [4.1, 8.662, 17.347], [4.706, 2.964, 23.719], [9.617, 0.95, 19.931], [2.959, 2.92, 21.759], [2.986, 7.412, 15.633], [4.338, 2.517, 17.389], [8.208, 5.774, 23.772], [1.481, 9.939, 20.116], [8.212, 0.31, 16.632], [2.312, 6.423, 18.007], [1.001, 7.389, 19.914], [9.96, 8.177, 21.758], [6.46, 8.175, 21.755], [5.264, 10.088, 18.188], [9.961, 6.924, 23.344], [4.71, 5.772, 23.76], [6.446, 3.893, 15.069], [9.961, 2.927, 21.758], [8.431, 6.756, 19.852], [2.961, 6.919, 23.334], [2.96, 8.172, 21.75], [9.962, 1.67, 23.339], [6.462, 0.203, 21.948], [6.461, 1.668, 23.343], [2.886, 1.101, 19.917], [6.527, 5.495, 18.694], [8.212, 0.521, 23.765], [1.21, 9.586, 22.237], [2.961, 1.669, 23.343], [1.236, 7.074, 16.515], [0.96, 1.908, 19.701], [8.21, 8.216, 23.711], [3.25, 5.035, 19.173], [4.71, 8.214, 23.708], [8.212, 2.962, 23.713], [4.71, 4.331, 22.24], [6.461, 5.45, 21.949], [8.211, 4.338, 22.243], [6.789, 0.97, 14.128], [3.078, 0.65, 17.839], [7.985, 1.814, 19.546], [1.213, 8.214, 23.71], [4.712, 9.585, 22.237], [5.007, 1.586, 19.273], [6.542, 3.224, 19.536], [1.212, 5.773, 23.767], [6.432, 3.15, 17.472], [6.455, 2.924, 21.762], [8.611, 9.644, 20.237], [4.298, 4.56, 17.509], [5.591, 0.914, 16.71], [8.566, 5.425, 19.376], [4.119, 7.636, 16.361], [2.072, 0.647, 14.895], [3.567, 2.636, 15.626], [1.835, 10.425, 16.731], [5.245, 6.908, 16.208], [1.504, 8.83, 17.549], [6.72, 5.518, 13.303], [9.873, 10.278, 18.287], [9.252, 5.98, 17.098], [8.058, 5.976, 16.383], [-0.027, 5.317, 16.231], [1.296, 3.178, 19.022], [1.014, 6.491, 13.064], [6.992, 4.308, 13.895], [5.235, 1.877, 12.236], [9.458, 0.106, 17.022], [0.353, 10.463, 14.358]]}, "run_times": ["melt and quench of 2 cells with the learned potential PET-MAD, 64 runs (164 atoms): 2,203 to 5,410 s each on 4 vCPUs (AMD EPYC, Intel Xeon).", "r²SCAN relaxation, 128 runs (164 atoms): 99 to 746 s each on 16 vCPUs (AMD EPYC, Intel Xeon).", "HSE06 single point, 4 runs (164 atoms): 382 to 985 s each on 16 vCPUs (AMD EPYC, Intel Xeon)."]}